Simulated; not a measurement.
{"formula": "In3GaSn", "space_group": "P2_1/m", "property": "electric field gradients and quadrupole couplings", "method": {"name": "r²SCAN", "program": "dft", "known_error": "In our tests on 74 crystals, 83 quadrupole couplings of various elements lay typically 10% from the measured ones, and within 25% four times in five, though small ones can be far off."}, "notes": ["The gradients are for atoms at rest. Vzz is the tensor's principal value of largest size. A coupling is the size of eQVzz/h, for the isotope's tabulated quadrupole moment Q (Stone, IAEA, INDC(NDS)-0833, 2021). A site's number counts its element's sites in the structure's order.", "Spin–orbit coupling is left out, which can move the gradients at and beside In and Sn. In our tests it moved some heavy elements' by next to nothing, and Bi's in Bi₂Se₃ by over half.", "The remaining notes are on the crystal's structure and ground state.", "r²SCAN puts grey tin, the reference for Sn, about 0.1 eV per atom too far below white tin, the metal (against the real difference in Mehl et al., arXiv:2010.07168). So a metal's formation energy can be about 0.1 eV too high for each Sn atom, as our fit to measured intermetallics also finds, with a wide scatter. That changes its energy above the hull only where elemental Sn is a competing phase."], "caution": "Some of these results are doubtful; see the notes after them.", "values": {"sites": {"In1": {"Vzz_1e21_V_per_m2": 6.3, "asymmetry": 0.17, "isotope": "115In", "quadrupole_coupling_size_MHz": 118, "highest_NQR_line_MHz": 19.6}, "In2": {"Vzz_1e21_V_per_m2": 3.95, "asymmetry": 0.07, "isotope": "115In", "quadrupole_coupling_size_MHz": 73.7, "highest_NQR_line_MHz": 12.3}, "Ga": {"Vzz_1e21_V_per_m2": 2.8, "asymmetry": 0.26, "Vzz_axis": "along b", "isotope": "69Ga", "quadrupole_coupling_size_MHz": 11.6, "highest_NQR_line_MHz": 5.86}, "Sn": {"Vzz_1e21_V_per_m2": -3.36, "asymmetry": 0.63}}}, "structure": {"cell": {"a": 4.265, "b": 6.572, "c": 9.288, "beta": 102.75}, "sites": [["In", "2e", 0.2176, 0.25, 0.4347], ["In", "4f", 0.3922, -0.0163, 0.7853], ["Ga", "2e", 0.8239, 0.25, 0.6489], ["Sn", "2e", 0.9834, 0.25, 0.9738]], "relaxed_in": "r²SCAN", "starting_structure": "a calculated one from the Alexandria database"}, "ground_state": {"method": "r²SCAN", "program": "dft", "energy_above_hull_meV_per_atom": 75, "magnetic_order": "none"}, "notes_on_the_results": {"notes": ["By Löwdin's projections, Ga's p orbital along the axis of Vzz holds 0.65 electrons, and the two across it 0.68 each on average. These counts move charge from anions to cations, so they compare only between sites with like neighbours, and to about 0.03 electron. In our tests an imbalance of under 0.2 electron followed the gradient poorly.", "At In1, In2 and Sn, a coarser mesh of k-points may change the gradient by up to a quarter, or by 0.04 × 10²¹ V/m² where it is small.", "The remaining notes are on the crystal's structure and ground state.", "The crystal's relaxation moved far from the starting structure."]}, "run_times": {"this_property": ["r²SCAN single point with electric field gradients, 2 runs (10 atoms): 18 s (768 k-points) and 45 s (1,596 k-points) on 16 vCPUs.", "r²SCAN single point (10 atoms, 360 k-points): 14 s on 16 vCPUs (AMD EPYC).", "Together these used 21 vCPU-minutes."]}}